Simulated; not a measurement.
{"formula": "La3Pd4Au2", "space_group": "C2/m", "property": "plasma frequency and Fermi velocity", "method": {"name": "r²SCAN", "program": "The DFT code and BoltzTraP2 26.3.1", "known_error": "In our tests on 28 metals, its plasma frequencies missed the measured ones by 13% in the median and were mostly too high, most of all in the magnets Fe and FeSn, at 1.7 and 2.6 times the measured."}, "notes": ["BoltzTraP2 interpolated the bands from 2023 irreducible k-points. The sums over the Fermi surface are at 300 K, without spin–orbit coupling. The plasma frequency is Drude's, unscreened. All electrons are taken to have one mean free path λ, which isn't calculated. Correlations that make electrons heavier are left out."], "structure": {"cell": {"a": 11.358, "b": 4.337, "c": 9.271, "beta": 114.99}, "sites": [["La", "2a", 0, 0, 0], ["La", "4i", 0.3519, 0, 0.3141], ["Pd", "4i", 0.0804, 0, 0.4283], ["Pd", "4i", 0.2893, 0, 0.9467], ["Au", "4i", 0.3641, 0, 0.7054]], "relaxed_in": "r²SCAN", "starting_structure": "a calculated one from the Alexandria database"}, "values": {"plasma_frequency_eV": 3.37, "rms_fermi_velocity_1e5_m_per_s": 4.59, "resistivity_times_mean_free_path_1e-16_ohm_m2": 21.2, "lowest_plasma_frequency_eV": 2.85, "highest_plasma_frequency_eV": 3.61, "resistivity_times_mean_free_path_along_best_axis_1e-16_ohm_m2": 17.5, "resistivity_times_mean_free_path_along_worst_axis_1e-16_ohm_m2": 32.2}, "ground_state": {"method": "r²SCAN", "program": "dft", "energy_above_hull_meV_per_atom": 49, "magnetic_order": "none"}, "notes_on_the_results": {"notes": ["The plasma frequency is 3.61 eV at 11° from c, 3.59 along b and 2.85 at 11° from the normal to the bc plane, with a root mean square of 3.37. On their own k-mesh, these sums have 0.47 states per eV and atom at the Fermi level.", "The resistivity times λ is 17.5 × 10⁻¹⁶ Ω m² at 16° from c, 18.7 along b and 32.2 at 16° from the normal to the bc plane, with a harmonic mean of 21.2."]}, "run_times": {"this_property": ["r²SCAN single point with band energies, 8 runs (9 atoms, 240 k-points): from 14 s (bands at 112 k-points) to 36 s (bands at 1,012 k-points) on 16 vCPUs (AMD EPYC), summing to 3.8 min.", "BoltzTraP2, band interpolation and Boltzmann transport, 4 runs (9 atoms, 7 bands): from 3 s (112 irreducible k-points) to 17 s (2,023 irreducible k-points) on 4 vCPUs (Intel Xeon), summing to 29 s.", "Together these used 62 vCPU-minutes."]}}